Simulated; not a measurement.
{"formula": "ScNi2IrB", "space_group": "P4/mmm", "property": "plasma frequency and Fermi velocity", "method": {"name": "r²SCAN", "program": "The DFT code and BoltzTraP2 26.3.1", "known_error": "In our tests on 28 metals, its plasma frequencies missed the measured ones by 13% in the median and were mostly too high, most of all in the magnets Fe and FeSn, at 1.7 and 2.6 times the measured."}, "notes": ["BoltzTraP2 interpolated the bands from 510 irreducible k-points. The sums over the Fermi surface are at 300 K, without spin–orbit coupling. The plasma frequency is Drude's, unscreened. All electrons are taken to have one mean free path λ, which isn't calculated. Correlations that make electrons heavier are left out.", "These are the figures of the magnetic order that is given, and can change much with that order."], "caution": "The crystal's structure or ground state is in some doubt; see the notes after the results.", "structure": {"cell": {"a": 3.929, "c": 4.06}, "sites": [["Sc", "1a", 0, 0, 0], ["Ni", "2e", 0, 0.5, 0.5], ["Ir", "1c", 0.5, 0.5, 0], ["B", "1d", 0.5, 0.5, 0.5]], "relaxed_in": "r²SCAN", "starting_structure": "a calculated one from the Alexandria database"}, "values": {"plasma_frequency_eV": 3.75, "rms_fermi_velocity_1e5_m_per_s": 4.2, "resistivity_times_mean_free_path_1e-16_ohm_m2": 16.1, "lowest_plasma_frequency_eV": 3.73, "highest_plasma_frequency_eV": 3.76, "resistivity_times_mean_free_path_along_best_axis_1e-16_ohm_m2": 16.0, "resistivity_times_mean_free_path_along_worst_axis_1e-16_ohm_m2": 16.5}, "ground_state": {"method": "r²SCAN", "program": "dft", "energy_above_hull_meV_per_atom": 99, "magnetic_order": "antiferromagnetic"}, "notes_on_the_results": {"notes": ["The plasma frequency is 3.76 eV in the ab plane and 3.73 along c, with a root mean square of 3.75. On their own k-mesh, these sums have 0.38 states per eV and atom at the Fermi level.", "The resistivity times λ is 16.0 × 10⁻¹⁶ Ω m² in the ab plane and 16.5 along c, with a harmonic mean of 16.1.", "The remaining notes are on the crystal's structure and ground state.", "Only some starts reach its moments, and DFT often gives such a metal moments that the real one lacks, so this one's may not be real."]}, "run_times": {"this_property": ["r²SCAN single point with band energies, 3 runs (5 atoms, 1,372 k-points, spin-polarised): from 10 s (bands at 200 k-points) to 14 s (bands at 510 k-points) on 16 vCPUs (AMD EPYC), summing to 35 s.", "BoltzTraP2, band interpolation and Boltzmann transport, 2 runs (5 atoms, 8 bands): 8 s (200 irreducible k-points) and 11 s (510 irreducible k-points) on 4 vCPUs (Intel Xeon).", "Together these used 11 vCPU-minutes."]}}